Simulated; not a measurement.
{"formula": "CaIn2Sn6", "space_group": "C2/m", "property": "Mössbauer parameters", "of": {"nucleus": "119Sn"}, "method": {"name": "r²SCAN", "program": "dft", "known_error": "In our tests its isomer shifts missed 27 measured ones by 0.12 mm/s on average, and its splittings were typically a quarter off, and too large for tin(II)."}, "notes": ["The parameters are for atoms at rest. Velocities are for the γ ray of 23.87 keV. The splitting has the sign of eQVzz, for the excited level's tabulated quadrupole moment Q of −132 mb (Stone, IAEA, INDC(NDS)-0833, 2021). A site's number counts its element's sites in the structure's order.", "The isomer shift is against CaSnO₃ or SnO₂, from the density at the nucleus by a straight line that is fitted to the measured shifts of 27 sites. How well it ranks similar crystals hasn't been tested.", "Spin–orbit coupling is left out, which can move the gradients at and beside In and Sn. In our tests it moved some heavy elements' by next to nothing, and Bi's in Bi₂Se₃ by over half.", "The remaining notes are on the crystal's structure and ground state.", "r²SCAN puts grey tin, the reference for Sn, about 0.1 eV per atom too far below white tin, the metal (against the real difference in Mehl et al., arXiv:2010.07168). So a metal's formation energy can be about 0.1 eV too high for each Sn atom, as our fit to measured intermetallics also finds, with a wide scatter. That changes its energy above the hull only where elemental Sn is a competing phase."], "values": {"sites": {"Sn1": {"isomer_shift_mm_per_s": 2.64, "quadrupole_splitting_mm_per_s": -1.23, "Vzz_1e21_V_per_m2": 14.9, "asymmetry": 0.07, "Vzz_axis": "along b"}, "Sn2": {"isomer_shift_mm_per_s": 2.58, "quadrupole_splitting_mm_per_s": 0.64, "Vzz_1e21_V_per_m2": -7.68, "asymmetry": 0.03, "Vzz_axis": "at 34° to its shortest bond (to Sn)"}}, "mean_isomer_shift_mm_per_s": 2.6}, "structure": {"cell": {"a": 6.732, "b": 16.27, "c": 4.761, "beta": 108.87}, "sites": [["Ca", "2a", 0, 0, 0], ["In", "4h", 0, 0.1594, 0.5], ["Sn", "4i", 0.3645, 0, 0.6871], ["Sn", "8j", 0.1607, 0.3314, 0.8379]], "relaxed_in": "r²SCAN", "starting_structure": "a calculated one from the Alexandria database"}, "ground_state": {"method": "r²SCAN", "program": "dft", "energy_above_hull_meV_per_atom": 142, "magnetic_order": "none"}, "notes_on_the_results": {"notes": ["By Löwdin's projections, Sn1's valence shell holds 1.56 s and 2.45 p electrons, of which the p orbital along the axis of Vzz holds 0.71 electrons, and the two across it 0.87 each on average; Sn2's valence shell holds 1.55 s and 2.45 p electrons, of which the p orbital along the axis of Vzz holds 0.88 electrons, and the two across it 0.79 each on average. These counts move charge from anions to cations, so they compare only between sites with like neighbours, and to about 0.03 electron. In our tests an imbalance of under 0.2 electron followed the gradient poorly. In a few test crystals an s electron was worth about +3.6 mm/s of shift, and a p electron −0.4."]}, "run_times": {"this_property": ["r²SCAN single point with electric field gradients, 2 runs (9 atoms): 19 s (768 k-points) and 29 s (1,728 k-points) on 16 vCPUs (AMD EPYC).", "r²SCAN single point (9 atoms, 384 k-points): 14 s on 16 vCPUs (AMD EPYC).", "Together these used 17 vCPU-minutes."]}}